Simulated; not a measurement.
{"formula": "La5Ni2Sn", "space_group": "I4/mcm", "property": "a calculation that gave no result", "of": {"calculation": "magnetocrystalline anisotropy", "settings": {"functional": "r2SCAN", "self-consistent": false}}, "method": {"name": "magnetocrystalline anisotropy, for the crystal as relaxed in r²SCAN", "program": "dft"}, "caution": "The crystal's structure or ground state is in some doubt; see the notes after the results.", "structure": {"cell": {"a": 8.12, "c": 13.801}, "sites": [["La", "4c", 0, 0, 0], ["La", "16l", 0.1567, 0.6567, 0.1359], ["Ni", "8h", 0.3745, 0.8745, 0], ["Sn", "4a", 0, 0, 0.25]], "relaxed_in": "r²SCAN", "starting_structure": "a calculated one from the Alexandria database"}, "ground_state": {"method": "r²SCAN", "program": "dft", "energy_above_hull_meV_per_atom": 30, "magnetic_order": "ferromagnetic", "kind_of_order_is_decided_in_this_method": false}, "notes_on_the_results": {"notes": ["The anisotropy is not settled, since the spins' response to spin–orbit coupling could not be solved.", "The remaining notes are on the crystal's structure and ground state.", "The magnetic order is undecided, since the lowest states are too close to rank with confidence. DFT often gives a metal weak moments that the real one lacks, so this one's may not be real."]}, "run_times": {"this_calculation": ["r²SCAN single point with force-theorem magnetic anisotropy, stopped by an error (16 atoms, 5×5×5 k-mesh, spin-polarised): 1.9 min on 16 vCPUs (Intel Xeon)."]}}